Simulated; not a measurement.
{"formula": "Tm2MgGe2", "space_group": "P4/mbm", "property": "orbital make-up of the electronic states", "method": {"name": "r²SCAN, with Löwdin's projections of the states", "program": "our DFT code", "known_error": "In our tests on 61 crystals, our DFT code and VASP agreed within 0.05 eV on a centre and 1 point on a share nine times in ten, but another choice of orbitals often changes a share by 10 to 60% of itself, and typically moves a centre by 0.1 eV, or by 0.3 for an early metal's d and 0.7 for a metal's p."}, "notes": ["Our DFT code projects the states on free atoms' orbitals, made orthogonal by Löwdin's method, and our own script averages over energy, so counts and shares are approximate.", "A shell's centre is the mean energy of the middle 80% of its filled states, over all its element's atoms, and its marks are the means around their 10% and 90% points. Its count includes its share of the bonds, so a formally empty shell has one too.", "Energies are from the Fermi level, and states are counted down to −17 eV. A shell may have gaps between its marks, so its centre is a mean and needn't be a level. Weight in a distant band can pull a mark far out, and the centre too.", "Densities of states are of both spins, and are converged to about 5%, except beside narrow peaks and in dips. Those at the Fermi level are averaged over about 0.1 eV, so beside a steep edge they take in its tail.", "The rest of the states lies in shells that aren't named, such as most elements' outer s, or in no orbital, as between the atoms. Most metals' empty p shells aren't projected on, so their neighbours' counts and shares take in part of that weight.", "The d shell of Tm is wide enough to take in part of the neighbours' states, so its weight in the filled states and at the Fermi level can be too high.", "The remaining notes are on the crystal's structure and ground state.", "Tm is calculated as trivalent, with its 4f electrons held in the core, so their moment and levels are left out. Its PAW file is pslibrary's, regenerated with an added f projector that was set by agreement with VASP."], "structure": {"cell": {"a": 7.152, "c": 4.169}, "sites": [["Tm", "4g", 0.1774, 0.6774, 0], ["Mg", "2b", 0, 0, 0.5], ["Ge", "4h", 0.376, 0.876, 0.5]], "relaxed_in": "r²SCAN", "starting_structure": "a calculated one from the Materials Project"}, "values": {"filled_shells": {"Tm 5d": {"electrons_per_atom": 2.3, "centre_eV": -2.33, "lower_mark_eV": -7.3, "upper_mark_eV": -0.5}, "Ge 4s": {"electrons_per_atom": 1.3, "centre_eV": -8.99, "lower_mark_eV": -10.6, "upper_mark_eV": -5.7}, "Ge 4p": {"electrons_per_atom": 3.3, "centre_eV": -2.86, "lower_mark_eV": -5.6, "upper_mark_eV": -1.1}}, "states_at_the_fermi_level_per_eV_per_atom": 0.24, "mean_states_per_eV_per_atom_in_ranges_from_the_fermi_level": {"−1.5 to 0 eV": 0.45, "−0.3 to 0 eV": 0.23, "0 to 0.3 eV": 0.25, "0 to 1.5 eV": 0.37}, "shares_at_the_fermi_level_percent": {"Tm 5d": 68, "Ge 4p": 21, "Ge 4s": 1, "the rest": 10}, "states_at_the_fermi_level_per_eV_per_atom_of_its_element": {"Tm 5d": 0.41, "Ge 4s": 0.003, "Ge 4p": 0.13}}, "ground_state": {"method": "r²SCAN", "program": "our DFT code", "energy_above_hull_meV_per_atom": 0, "magnetic_order_without_4f_moments": "none"}, "notes_on_the_results": {"notes": ["Within 1.5 eV of the Fermi level the density of states, per eV and atom and averaged over about 0.1 eV, is highest (0.76) at the upper end of that range. Within 1.5 eV of the Fermi level it is lowest (0.22) at +0.45 eV."]}, "run_times": {"this_property": ["Our DFT code, r²SCAN single point with density of states (10 atoms, 225 k-points, 1,296-point k-mesh for the density of states): 14 s on 16 vCPUs (AMD EPYC)."]}}